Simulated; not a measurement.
{"formula": "CeTe4Br6", "space_group": "C2/m", "property": "band gap", "method": {"name": "HSE06, without phonons or spin–orbit coupling, but for the values that name the coupling", "program": "dft", "known_error": ""}, "notes": ["The change that spin–orbit coupling makes to the gap is from HSE06 made self-consistent with it.", "Coordinates of k are in the reciprocal axes of the conventional cell.", "The remaining notes are on the crystal's structure and ground state.", "r²SCAN leaves the 4f electron of trivalent Ce at the Fermi level, which can make an insulator a metal. A partly filled 4f shell has several states in r²SCAN, and a calculation can end in one that is up to 0.1 eV per atom above the lowest."], "caution": "The crystal's structure or ground state is in some doubt; see the notes after the results.", "values": {"band_gap_eV": 1.21, "gap_type": "indirect", "valence_top_at": "zone-boundary point k = (1, 0, 0)", "conduction_bottom_at": "zone-boundary point k = (0, 0, 0.5)", "least_direct_gap_eV": 1.24, "least_direct_gap_at": "zone-boundary point k = (0, 0, 0.5)", "band_gap_with_spin_orbit_eV": 1.26, "least_direct_gap_with_spin_orbit_eV": 1.3}, "structure": {"cell": {"a": 11.818, "b": 10.281, "c": 7.03, "beta": 108.33}, "sites": [["Ce", "2a", 0, 0, 0], ["Te", "4h", 0, 0.3121, 0.5], ["Te", "4i", 0.4213, 0, 0.6972], ["Br", "4i", 0.1285, 0, 0.7347], ["Br", "8j", 0.1549, 0.1927, 0.217]], "relaxed_in": "r²SCAN+rVV10", "starting_structure": "a calculated one from the Alexandria database"}, "ground_state": {"method": "r²SCAN+rVV10", "program": "dft", "energy_above_hull_meV_per_atom": 68, "band_gap_eV": 0.84, "band_gap_with_spin_orbit_eV": 0.81, "magnetic_order": "none"}, "notes_on_the_results": {"notes": ["The remaining notes are on the crystal's structure and ground state.", "The crystal's relaxation began in space group P-1 with 11 atoms in the primitive cell, and ended within 0.03 Å of the higher symmetry of space group C2/m.", "Its Ce comes out tetravalent, with no moment, which is doubtful in a compound without N, O, F or Cl: in our tests Ce was trivalent in all 30 such compounds that had a gap and a measured structure, though most of their formulas ask for that. So the real crystal, if it exists, may have moments on Ce, and then a narrower gap or none, whatever the method's usual error."]}, "run_times": {"this_property": ["HSE06 single point with band energies (11 atoms, 36 k-points, bands at 9 k-points): 5.3 min on 32 vCPUs (Intel Xeon).", "HSE06 single point with band energies (11 atoms, 12 k-points, bands at 3 k-points): 1.8 min on 16 vCPUs (Intel Xeon).", "HSE06 single point (11 atoms, 36 k-points): 3.4 min on 32 vCPUs (Intel Xeon).", "HSE06+SOC single point with band energies (11 atoms, 12 k-points, bands at 3 k-points): 17 min on 16 vCPUs (Intel Xeon).", "Together these used 9.8 vCPU-hours."]}}